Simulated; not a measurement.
{"formula": "Cr2TaTe6", "space_group": "C2/m", "property": "orbital make-up of the electronic states", "method": {"name": "r²SCAN+rVV10, with Löwdin's projections of the states", "program": "our DFT code", "known_error": "In our tests on 61 crystals, our DFT code and VASP agreed within 0.05 eV on a centre and 1 point on a share nine times in ten, but another choice of orbitals often changes a share by 10 to 60% of itself, and typically moves a centre by 0.1 eV, or by 0.3 for an early metal's d and 0.7 for a metal's p."}, "notes": ["Our DFT code projects the states on free atoms' orbitals, made orthogonal by Löwdin's method, and our own script averages over energy, so counts and shares are approximate.", "A shell's centre is the mean energy of the middle 80% of its filled states, over all its element's atoms, and its marks are the means around their 10% and 90% points. Its count includes its share of the bonds, so a formally empty shell has one too.", "Energies are from the Fermi level, and states are counted down to −17 eV. A shell may have gaps between its marks, so its centre is a mean and needn't be a level. Weight in a distant band can pull a mark far out, and the centre too.", "Densities of states are of both spins, and are converged to about 5%, except beside narrow peaks and in dips. Those at the Fermi level are averaged over about 0.1 eV, so beside a steep edge they take in its tail.", "The rest of the states lies in shells that aren't named, such as most elements' outer s, or in no orbital, as between the atoms. Most metals' empty p shells aren't projected on, so their neighbours' counts and shares take in part of that weight.", "These states are calculated without spin–orbit coupling, which would split Ta 5d and Te 5p.", "The remaining notes are on the crystal's structure and ground state.", "r²SCAN+rVV10 can give a metal moments that are too large, or that the real one lacks, and can choose the wrong order."], "caution": "The crystal's structure or ground state is in some doubt; see the notes after the results.", "structure": {"cell": {"a": 13.686, "b": 3.774, "c": 10.951, "beta": 118.64}, "sites": [["Cr", "4i", 0.3371, 0, 0.6736], ["Ta", "2a", 0, 0, 0], ["Te", "4i", 0.0011, 0, 0.2536], ["Te", "4i", 0.3245, 0, 0.4193], ["Te", "4i", 0.3296, 0, 0.9169]], "relaxed_in": "r²SCAN+rVV10", "starting_structure": "a calculated one from the Alexandria database"}, "values": {"filled_shells": {"Cr 3d": {"electrons_per_atom": 4.9, "centre_eV": -1.94, "lower_mark_eV": -4.2, "upper_mark_eV": -0.8}, "Ta 5d": {"electrons_per_atom": 3.9, "centre_eV": -2.87, "lower_mark_eV": null, "upper_mark_eV": -0.7}, "Te 5s": {"electrons_per_atom": 1.8, "centre_eV": -11.07, "lower_mark_eV": -12.0, "upper_mark_eV": -7.5}, "Te 5p": {"electrons_per_atom": 4.3, "centre_eV": -2.67, "lower_mark_eV": -4.7, "upper_mark_eV": -0.8}}, "states_at_the_fermi_level_per_eV_per_atom": 0.3, "mean_states_per_eV_per_atom_in_ranges_from_the_fermi_level": {"−1.5 to 0 eV": 0.82, "−0.3 to 0 eV": 0.39, "0 to 0.3 eV": 0.21, "0 to 1.5 eV": 0.42}, "shares_at_the_fermi_level_percent": {"Te 5p": 63, "Ta 5d": 20, "Cr 3d": 13, "Te 5s": 1, "the rest": 3}, "states_at_the_fermi_level_per_eV_per_atom_of_its_element": {"Cr 3d": 0.17, "Ta 5d": 0.54, "Te 5s": 0.005, "Te 5p": 0.28}}, "ground_state": {"method": "r²SCAN+rVV10", "program": "our DFT code", "energy_above_hull_meV_per_atom": 21, "magnetic_order": "ferromagnetic", "kind_of_order_is_decided_in_this_method": false}, "notes_on_the_results": {"notes": ["Part of Ta 5d lies far down, among the s bands, which pull its lower mark down to −7.5 eV, so that isn't given as a value.", "Within 1.5 eV of the Fermi level the density of states, per eV and atom and averaged over about 0.1 eV, is highest (1.49) at the lower end of that range. Within 1.5 eV of the Fermi level it is lowest (0.19) at +0.25 eV.", "The remaining notes are on the crystal's structure and ground state.", "The magnetic order is undecided, since the lowest states are too close to rank with confidence."]}, "run_times": {"this_property": ["Our DFT code, r²SCAN+rVV10 single point with density of states (9 atoms, 10×10×10 k-mesh, 19×19×19 k-mesh for the density of states, spin-polarised): 6.0 min on 16 vCPUs (AMD EPYC)."]}}